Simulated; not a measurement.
{"material": "amorphous Si₀.₉Al₀.₁N₁.₃ on Ga₂AsSb", "family": "amorphous insulators on silicon, germanium and other cubic channels", "design": {"channel": "Ga2AsSb", "host": "Si", "guest": "Al", "share": 0.1, "nitrogen": 1}, "what": "one periodic stack of amorphous Si₀.₉Al₀.₁N₁.₃ and Ga₂AsSb(001), with two interfaces", "formula": "Al8Ga48As20N112Sb20Si72", "method": "A stack is periodic, with two abrupt interfaces on Ga₂AsSb(001), and has no native oxide, interlayer, hydrogen or fixed charge. Both of the channel's faces end in Ga. The insulator has just enough extra anions to take the electrons of the faces' cut bonds. The channel is an unstrained, ordered cell of eight atoms, and not a random alloy. The insulator was melted and quenched between the faces by the learned potential PET-MAD, with every mass set to 25 u, under restraints that keep the channel whole, its back bonds free of anions, the anions apart and the film unpolarised. Then r²SCAN relaxed it for up to about eight steps at one k-point, with the channel's inner planes held, and lined up the two sides by the potentials at their atoms. The insulator's edges are medians over 6 cells of the glass alone, which PET-MAD quenched and r²SCAN relaxed. They are from PBE0 with 1/ε∞ of exact exchange, in one snapshot of PET-MAD's zero-point and 300 K vibrations. The channel's edges are HSE06's at r²SCAN's lattice, with the valence edge raised as spin–orbit coupling raises r²SCAN's. The code is our DFT code, but for the channel's lattice and spin–orbit shift and the glass's ε∞, which are VASP's.", "check_against_measurements": {"summary": "This method failed its check, against internal photoemission from one group on 12 channels and photoemission from seven groups on silicon. Between channels, a change in the insulator's conduction edge over the channel's valence edge was 0.68 eV off (root mean square), where 0.5 was allowed and predicting no change gives 0.70. A change of insulator was 0.69 eV off for electrons, against 0.64, and 0.87 for holes, against 0.92. Without silica, both were about twice as far off as predicting no change. Against internal photoemission, the conduction edges of insulators other than silica lay 0.5 eV too low on silicon, on average, and 0.5 eV too high on germanium. Barriers for holes were 0.7 eV too high on average, and Al₂O₃'s and HfO₂'s on silicon 0.9 to 2.3 eV too high. Nine of the alloy channels weren't compared, SiGe among them. The channel's gap, which the barrier for electrons subtracts, is unchecked, as are the density, the permittivity and the bonds.", "properties": {}}, "caveats": ["The potential feels no long-range field, and it sets where the ions near the interface end up, and so the interface's dipole. Melting eight pairs again in r²SCAN moved their mean barriers by up to 0.7 eV, and the standard errors leave that out.", "A stack has a gap if r²SCAN gives it over 0.3 eV at its one k-point. The others are averaged in, and the mean is unsound if they are the majority.", "By our own rule, a cell is partly crystallised if its cations' strongest Bragg peak is over half a perfect crystal's. Glassy ones have 0.15 to 0.4 of it, and some lie between.", "The hybrid's gaps of these glasses can miss those of real films by about 2 eV either way. Silica's is 9.9 eV against a measured 8.9 (Afanas'ev and Stesmans, 2000)."], "this_stack": {"electron_barrier_ev": 3.041, "hole_barrier_ev": 1.296, "r2scan_gap_at_one_k_point_ev": 0.04}, "mean_of_all_stacks": {"electron_barrier_ev": 2.517, "hole_barrier_ev": 1.819, "percent_with_a_gap": 60.0}, "partly_crystallised": false, "strongest_bragg_peak_of_the_cations": 0.19, "mean_atom_of_the_channel_faces": {"bonds_to_insulator_anions": 1.625, "bonds_to_insulator_cations": 0.438, "bonds_along_the_face": 0.125, "share_with_under_four_bonds": 0.312}, "largest_force_left_ev_angstrom": 0.108, "quench_ps": 13.8, "structure_from_learned_potential": {"lattice_angstrom": [[11.814, 0.0, 0.0], [0.0, 11.814, 0.0], [0.0, 0.0, 32.884]], "sites_fractional": [["Ga", 0.043, 0.9624, 0.4492], ["Ga", 0.2381, 0.2344, 0.4436], ["Ga", 0.0508, 0.5202, 0.4471], ["Ga", 0.2258, 0.6809, 0.452], ["Ga", 0.4497, 0.9732, 0.4716], ["Ga", 0.8397, 0.3004, 0.4467], ["Ga", 0.4775, 0.4321, 0.4382], ["Ga", 0.7213, 0.7749, 0.4586], ["As", 0.1281, 0.3695, 0.4013], ["Sb", 0.3812, 0.104, 0.4066], ["As", 0.1423, 0.8442, 0.4015], ["Sb", 0.3831, 0.6062, 0.4033], ["As", 0.6398, 0.3499, 0.4041], ["Sb", 0.8978, 0.1087, 0.4107], ["As", 0.6137, 0.8816, 0.4068], ["Sb", 0.8404, 0.62, 0.413], ["Ga", 0.0066, 0.2412, 0.3591], ["Ga", 0.2399, 0.9957, 0.3588], ["Ga", 0.0035, 0.7419, 0.3602], ["Ga", 0.2411, 0.4979, 0.3572], ["Ga", 0.5071, 0.2394, 0.3597], ["Ga", 0.7399, 0.9984, 0.3621], ["Ga", 0.5146, 0.7503, 0.3602], ["Ga", 0.7273, 0.4932, 0.3587], ["As", 0.125, 0.125, 0.3143], ["Sb", 0.375, 0.375, 0.3143], ["As", 0.125, 0.625, 0.3143], ["Sb", 0.375, 0.875, 0.3143], ["As", 0.625, 0.125, 0.3143], ["Sb", 0.875, 0.375, 0.3143], ["As", 0.625, 0.625, 0.3143], ["Sb", 0.875, 0.875, 0.3143], ["Ga", 0.0087, 0.0, 0.2694], ["Ga", 0.2413, 0.25, 0.2694], ["Ga", 0.0087, 0.5, 0.2694], ["Ga", 0.2413, 0.75, 0.2694], ["Ga", 0.5087, 0.0, 0.2694], ["Ga", 0.7413, 0.25, 0.2694], ["Ga", 0.5087, 0.5, 0.2694], ["Ga", 0.7413, 0.75, 0.2694], ["As", 0.125, 0.375, 0.2245], ["Sb", 0.375, 0.125, 0.2245], ["As", 0.125, 0.875, 0.2245], ["Sb", 0.375, 0.625, 0.2245], ["As", 0.625, 0.375, 0.2245], ["Sb", 0.875, 0.125, 0.2245], ["As", 0.625, 0.875, 0.2245], ["Sb", 0.875, 0.625, 0.2245], ["Ga", 0.0087, 0.25, 0.1796], ["Ga", 0.2413, 0.0, 0.1796], ["Ga", 0.0087, 0.75, 0.1796], ["Ga", 0.2413, 0.5, 0.1796], ["Ga", 0.5087, 0.25, 0.1796], ["Ga", 0.7413, 0.0, 0.1796], ["Ga", 0.5087, 0.75, 0.1796], ["Ga", 0.7413, 0.5, 0.1796], ["As", 0.125, 0.125, 0.1347], ["Sb", 0.375, 0.375, 0.1347], ["As", 0.125, 0.625, 0.1347], ["Sb", 0.375, 0.875, 0.1347], ["As", 0.625, 0.125, 0.1347], ["Sb", 0.875, 0.375, 0.1347], ["As", 0.625, 0.625, 0.1347], ["Sb", 0.875, 0.875, 0.1347], ["Ga", 0.0106, 0.0032, 0.0907], ["Ga", 0.247, 0.246, 0.0892], ["Ga", 0.0065, 0.5046, 0.0861], ["Ga", 0.2377, 0.7557, 0.0878], ["Ga", 0.5173, 0.9939, 0.089], ["Ga", 0.7419, 0.2523, 0.0896], ["Ga", 0.5009, 0.5134, 0.09], ["Ga", 0.7445, 0.7486, 0.0889], ["As", 0.1405, 0.3803, 0.0458], ["Sb", 0.3944, 0.1321, 0.0425], ["As", 0.1307, 0.8963, 0.0457], ["Sb", 0.4005, 0.6651, 0.0449], ["As", 0.6259, 0.3864, 0.0495], ["Sb", 0.905, 0.154, 0.0456], ["As", 0.6291, 0.8669, 0.0447], ["Sb", 0.8794, 0.6387, 0.0352], ["Ga", 0.0691, 0.2524, 0.9904], ["Ga", 0.2512, 0.0415, 0.9935], ["Ga", 0.0106, 0.7983, 0.9931], ["Ga", 0.2798, 0.5118, 0.0121], ["Ga", 0.4965, 0.2924, 0.9991], ["Ga", 0.7645, 0.004, 0.0195], ["Ga", 0.5539, 0.7266, 0.9635], ["Ga", 0.7243, 0.5074, 0.9981], ["Si", 0.5817, 0.3604, 0.7298], ["Si", 0.7366, 0.5307, 0.6168], ["Si", 0.5643, 0.3839, 0.8223], ["Si", 0.2906, 0.0028, 0.8769], ["Si", 0.6905, 0.1185, 0.5901], ["Si", 0.6592, 0.9837, 0.8189], ["N", 0.766, 0.0586, 0.6944], ["Al", 0.4775, 0.8244, 0.8497], ["N", 0.2262, 0.206, 0.6373], ["Si", 0.1448, 0.1771, 0.6806], ["N", 0.3624, 0.6668, 0.752], ["Si", 0.804, 0.7043, 0.6736], ["Si", 0.388, 0.6365, 0.8977], ["Si", 0.904, 0.2016, 0.5313], ["N", 0.6248, 0.8664, 0.8463], ["Si", 0.274, 0.0839, 0.615], ["Al", 0.9736, 0.9631, 0.5338], ["N", 0.3352, 0.1509, 0.8908], ["N", 0.4144, 0.4973, 0.9117], ["N", 0.6197, 0.1834, 0.6277], ["Si", 0.3892, 0.0766, 0.7103], ["N", 0.8747, 0.2915, 0.6468], ["Si", 0.9039, 0.3573, 0.6011], ["N", 0.5706, 0.2929, 0.7768], ["Si", 0.8743, 0.746, 0.754], ["Si", 0.2394, 0.7382, 0.7523], ["N", 0.6898, 0.6408, 0.5818], ["N", 0.9158, 0.7212, 0.5748], ["N", 0.1137, 0.7517, 0.9506], ["N", 0.1762, 0.1609, 0.9629], ["N", 0.5665, 0.6854, 0.7842], ["N", 0.4284, 0.0903, 0.7596], ["Al", 0.5072, 0.9424, 0.6041], ["N", 0.6807, 0.4405, 0.5071], ["N", 0.6628, 0.048, 0.7708], ["N", 0.7752, 0.9081, 0.9086], ["N", 0.1468, 0.5022, 0.8256], ["Si", 0.2192, 0.8668, 0.5139], ["N", 0.2103, 0.0675, 0.568], ["N", 0.1002, 0.5807, 0.6912], ["N", 0.1847, 0.7434, 0.7993], ["N", 0.4155, 0.0736, 0.616], ["Si", 0.0597, 0.409, 0.9095], ["Si", 0.5034, 0.4415, 0.6121], ["N", 0.0293, 0.5536, 0.9082], ["N", 0.456, 0.4812, 0.8046], ["Si", 0.2889, 0.1059, 0.5245], ["Si", 0.2814, 0.3318, 0.6182], ["N", 0.9056, 0.0782, 0.5102], ["Si", 0.0127, 0.4311, 0.8255], ["N", 0.4776, 0.7024, 0.6679], ["N", 0.4722, 0.672, 0.8582], ["Si", 0.1493, 0.7051, 0.6705], ["Si", 0.2024, 0.3982, 0.7895], ["N", 0.9981, 0.9388, 0.588], ["N", 0.2743, 0.2923, 0.8105], ["Si", 0.5376, 0.5936, 0.8221], ["N", 0.5523, 0.894, 0.9501], ["N", 0.5119, 0.6232, 0.5236], ["Si", 0.923, 0.2415, 0.8985], ["Si", 0.8317, 0.3604, 0.9547], ["Si", 0.5448, 0.6522, 0.5742], ["N", 0.2318, 0.2215, 0.4982], ["Si", 0.5577, 0.1271, 0.5294], ["Al", 0.1874, 0.4458, 0.6943], ["Si", 0.6796, 0.356, 0.5525], ["N", 0.3896, 0.4091, 0.9807], ["Al", 0.7451, 0.9526, 0.649], ["Si", 0.1497, 0.6308, 0.928], ["N", 0.2704, 0.455, 0.7464], ["N", 0.4344, 0.411, 0.4914], ["Si", 0.5094, 0.8462, 0.6842], ["Si", 0.1426, 0.9484, 0.59], ["N", 0.2811, 0.9217, 0.9586], ["N", 0.2599, 0.697, 0.634], ["N", 0.7858, 0.2853, 0.9138], ["Si", 0.5372, 0.4796, 0.5182], ["N", 0.8312, 0.8252, 0.6449], ["N", 0.6131, 0.4964, 0.6434], ["Si", 0.4645, 0.7714, 0.7658], ["N", 0.884, 0.4724, 0.45], ["N", 0.7667, 0.8412, 0.7413], ["N", 0.2067, 0.9644, 0.6361], ["N", 0.1925, 0.8055, 0.7087], ["Si", 0.9218, 0.954, 0.7967], ["Si", 0.88, 0.9889, 0.9336], ["Si", 0.4012, 0.0069, 0.8001], ["N", 0.9004, 0.0231, 0.7526], ["N", 0.4873, 0.1726, 0.6905], ["N", 0.4253, 0.3265, 0.6284], ["N", 0.1588, 0.957, 0.8935], ["Si", 0.944, 0.6306, 0.869], ["Si", 0.0657, 0.8174, 0.8181], ["N", 0.2838, 0.0445, 0.826], ["N", 0.6824, 0.6627, 0.6999], ["N", 0.9429, 0.2275, 0.5802], ["N", 0.1309, 0.6036, 0.5671], ["N", 0.675, 0.2095, 0.5477], ["N", 0.295, 0.7471, 0.4984], ["N", 0.9079, 0.5284, 0.8331], ["N", 0.2119, 0.4433, 0.6387], ["N", 0.6895, 0.3144, 0.7022], ["Si", 0.168, 0.7214, 0.5941], ["Si", 0.6386, 0.259, 0.9094], ["N", 0.7749, 0.4137, 0.5866], ["N", 0.9395, 0.0956, 0.899], ["Si", 0.9532, 0.5642, 0.6897], ["N", 0.4111, 0.7257, 0.9382], ["Si", 0.7621, 0.8406, 0.8623], ["Si", 0.3974, 0.5176, 0.7569], ["N", 0.9128, 0.6928, 0.7084], ["Si", 0.914, 0.1552, 0.6271], ["N", 0.7406, 0.8104, 0.516], ["N", 0.1207, 0.3024, 0.7052], ["Si", 0.2993, 0.4406, 0.9381], ["Si", 0.0064, 0.3326, 0.7351], ["N", 0.0514, 0.7181, 0.8555], ["N", 0.5934, 0.0417, 0.4893], ["N", 0.0044, 0.1083, 0.6689], ["Si", 0.5106, 0.4648, 0.9494], ["Si", 0.4066, 0.8714, 0.9356], ["Si", 0.4796, 0.1906, 0.6373], ["N", 0.5533, 0.8277, 0.732], ["N", 0.245, 0.6462, 0.886], ["N", 0.6566, 0.5069, 0.8302], ["Si", 0.1542, 0.469, 0.5904], ["N", 0.2525, 0.3738, 0.5683], ["N", 0.8106, 0.6982, 0.8624], ["N", 0.3058, 0.9792, 0.5002], ["Si", 0.0586, 0.0443, 0.8712], ["N", 0.1341, 0.1673, 0.8701], ["N", 0.4442, 0.5701, 0.6008], ["N", 0.2123, 0.5374, 0.9602], ["Si", 0.9813, 0.5897, 0.5642], ["N", 0.6026, 0.5712, 0.9666], ["N", 0.5927, 0.9123, 0.6494], ["N", 0.0798, 0.901, 0.4992], ["N", 0.9765, 0.3239, 0.9456], ["Si", 0.5528, 0.1441, 0.779], ["Si", 0.946, 0.8176, 0.613], ["Si", 0.4288, 0.744, 0.5198], ["Si", 0.249, 0.1836, 0.8378], ["N", 0.2005, 0.8351, 0.5649], ["N", 0.8064, 0.0639, 0.6129], ["N", 0.5809, 0.3355, 0.9494], ["N", 0.2363, 0.0759, 0.7053], ["N", 0.6057, 0.1138, 0.9117], ["Si", 0.7936, 0.6958, 0.5477], ["N", 0.3896, 0.9335, 0.6926], ["Al", 0.3394, 0.3182, 0.5245], ["N", 0.7805, 0.656, 0.7765], ["Si", 0.833, 0.3327, 0.6949], ["Si", 0.6602, 0.9872, 0.9324], ["N", 0.5124, 0.487, 0.721], ["N", 0.8738, 0.5794, 0.5256], ["Si", 0.7609, 0.9835, 0.7402], ["Si", 0.5695, 0.5884, 0.6824], ["N", 0.9194, 0.4403, 0.7125], ["N", 0.0538, 0.3625, 0.7822], ["N", 0.1996, 0.3541, 0.9152], ["N", 0.398, 0.9151, 0.8858], ["Si", 0.8251, 0.4626, 0.5003], ["Si", 0.6666, 0.7314, 0.7481], ["Si", 0.1713, 0.6387, 0.8409], ["Si", 0.6269, 0.9204, 0.5193], ["N", 0.6077, 0.0056, 0.5652], ["Si", 0.9089, 0.1069, 0.7107], ["N", 0.7693, 0.0363, 0.9653], ["N", 0.845, 0.5788, 0.6479], ["N", 0.0022, 0.458, 0.5888], ["Si", 0.1413, 0.8894, 0.9386], ["Si", 0.2124, 0.2061, 0.9146], ["N", 0.5501, 0.4099, 0.5645], ["N", 0.5673, 0.2926, 0.8637], ["N", 0.0662, 0.7574, 0.632], ["N", 0.9904, 0.3438, 0.8692], ["Si", 0.398, 0.687, 0.6253], ["Al", 0.4926, 0.149, 0.8743], ["Si", 0.7787, 0.5904, 0.8219], ["N", 0.037, 0.9636, 0.8286], ["N", 0.422, 0.1751, 0.5335], ["Si", 0.2459, 0.9368, 0.6853], ["N", 0.4104, 0.8654, 0.7993], ["N", 0.4588, 0.7781, 0.5819], ["N", 0.0002, 0.9323, 0.9562], ["N", 0.9648, 0.8185, 0.7827], ["N", 0.5133, 0.8449, 0.5005], ["Al", 0.6504, 0.1692, 0.682], ["N", 0.8735, 0.3223, 0.5051], ["N", 0.5274, 0.0736, 0.8262], ["N", 0.8968, 0.2396, 0.7287], ["N", 0.8032, 0.9512, 0.8265]]}, "structure_after_r2scan": {"lattice_angstrom": [[11.814, 0.0, 0.0], [0.0, 11.814, 0.0], [0.0, 0.0, 32.884]], "sites_fractional": [["Ga", 0.0337, 0.9623, 0.447], ["Ga", 0.2252, 0.2396, 0.4434], ["Ga", 0.0389, 0.522, 0.4476], ["Ga", 0.2127, 0.6808, 0.4525], ["Ga", 0.425, 0.9777, 0.4725], ["Ga", 0.8224, 0.3035, 0.4461], ["Ga", 0.4687, 0.4326, 0.4379], ["Ga", 0.711, 0.7845, 0.4587], ["As", 0.122, 0.3756, 0.4008], ["Sb", 0.3722, 0.107, 0.4071], ["As", 0.1386, 0.8433, 0.4011], ["Sb", 0.3791, 0.6117, 0.4046], ["As", 0.6332, 0.3503, 0.404], ["Sb", 0.8934, 0.1137, 0.4113], ["As", 0.6073, 0.8897, 0.4057], ["Sb", 0.8269, 0.6241, 0.4137], ["Ga", 0.0056, 0.2411, 0.3589], ["Ga", 0.237, 0.9945, 0.3586], ["Ga", 0.0004, 0.7397, 0.3605], ["Ga", 0.2416, 0.5001, 0.3574], ["Ga", 0.504, 0.2365, 0.3597], ["Ga", 0.7401, 0.9996, 0.3622], ["Ga", 0.5138, 0.7512, 0.3604], ["Ga", 0.7248, 0.4927, 0.3588], ["As", 0.125, 0.125, 0.3143], ["Sb", 0.375, 0.375, 0.3143], ["As", 0.125, 0.625, 0.3143], ["Sb", 0.375, 0.875, 0.3143], ["As", 0.625, 0.125, 0.3143], ["Sb", 0.875, 0.375, 0.3143], ["As", 0.625, 0.625, 0.3143], ["Sb", 0.875, 0.875, 0.3143], ["Ga", 0.0087, 0.0, 0.2694], ["Ga", 0.2413, 0.25, 0.2694], ["Ga", 0.0087, 0.5, 0.2694], ["Ga", 0.2413, 0.75, 0.2694], ["Ga", 0.5087, 0.0, 0.2694], ["Ga", 0.7413, 0.25, 0.2694], ["Ga", 0.5087, 0.5, 0.2694], ["Ga", 0.7413, 0.75, 0.2694], ["As", 0.125, 0.375, 0.2245], ["Sb", 0.375, 0.125, 0.2245], ["As", 0.125, 0.875, 0.2245], ["Sb", 0.375, 0.625, 0.2245], ["As", 0.625, 0.375, 0.2245], ["Sb", 0.875, 0.125, 0.2245], ["As", 0.625, 0.875, 0.2245], ["Sb", 0.875, 0.625, 0.2245], ["Ga", 0.0087, 0.25, 0.1796], ["Ga", 0.2413, 0.0, 0.1796], ["Ga", 0.0087, 0.75, 0.1796], ["Ga", 0.2413, 0.5, 0.1796], ["Ga", 0.5087, 0.25, 0.1796], ["Ga", 0.7413, 0.0, 0.1796], ["Ga", 0.5087, 0.75, 0.1796], ["Ga", 0.7413, 0.5, 0.1796], ["As", 0.125, 0.125, 0.1347], ["Sb", 0.375, 0.375, 0.1347], ["As", 0.125, 0.625, 0.1347], ["Sb", 0.375, 0.875, 0.1347], ["As", 0.625, 0.125, 0.1347], ["Sb", 0.875, 0.375, 0.1347], ["As", 0.625, 0.625, 0.1347], ["Sb", 0.875, 0.875, 0.1347], ["Ga", 0.005, 0.0083, 0.0911], ["Ga", 0.2426, 0.2495, 0.0888], ["Ga", 0.0014, 0.508, 0.086], ["Ga", 0.2312, 0.7632, 0.0883], ["Ga", 0.5101, 0.0007, 0.0894], ["Ga", 0.7364, 0.2567, 0.0895], ["Ga", 0.4973, 0.517, 0.09], ["Ga", 0.7406, 0.7495, 0.0892], ["As", 0.1303, 0.3817, 0.0457], ["Sb", 0.3836, 0.1317, 0.0409], ["As", 0.1205, 0.8975, 0.0453], ["Sb", 0.392, 0.6673, 0.0441], ["As", 0.6151, 0.3863, 0.049], ["Sb", 0.8952, 0.1523, 0.0444], ["As", 0.6169, 0.8675, 0.0468], ["Sb", 0.8681, 0.6386, 0.0344], ["Ga", 0.051, 0.2534, 0.9907], ["Ga", 0.2324, 0.0423, 0.9938], ["Ga", 0.9932, 0.7995, 0.9934], ["Ga", 0.2663, 0.5131, 0.0121], ["Ga", 0.4811, 0.2947, 0.9989], ["Ga", 0.7502, 0.0034, 0.0196], ["Ga", 0.5383, 0.7263, 0.9604], ["Ga", 0.7079, 0.5088, 0.9972], ["Si", 0.5566, 0.3635, 0.7292], ["Si", 0.713, 0.5351, 0.6164], ["Si", 0.5419, 0.3859, 0.8217], ["Si", 0.2703, 0.0045, 0.877], ["Si", 0.6667, 0.1228, 0.59], ["Si", 0.6369, 0.9864, 0.819], ["N", 0.742, 0.063, 0.6944], ["Al", 0.456, 0.8266, 0.8494], ["N", 0.2017, 0.2105, 0.6367], ["Si", 0.1202, 0.1816, 0.6801], ["N", 0.3386, 0.6697, 0.7516], ["Si", 0.7808, 0.7083, 0.6732], ["Si", 0.3662, 0.6368, 0.897], ["Si", 0.8837, 0.2063, 0.5306], ["N", 0.6031, 0.8697, 0.8469], ["Si", 0.2498, 0.0886, 0.6145], ["Al", 0.9517, 0.9689, 0.5325], ["N", 0.315, 0.1527, 0.8903], ["N", 0.395, 0.499, 0.9114], ["N", 0.5955, 0.1871, 0.6275], ["Si", 0.3651, 0.0808, 0.7104], ["N", 0.8511, 0.2966, 0.6465], ["Si", 0.8798, 0.3617, 0.6008], ["N", 0.5472, 0.2955, 0.7763], ["Si", 0.851, 0.7506, 0.7538], ["Si", 0.2134, 0.738, 0.7514], ["N", 0.6667, 0.6453, 0.5815], ["N", 0.8921, 0.725, 0.5746], ["N", 0.0942, 0.7536, 0.9504], ["N", 0.1589, 0.1628, 0.9632], ["N", 0.5438, 0.6886, 0.7838], ["N", 0.4058, 0.0919, 0.7594], ["Al", 0.4837, 0.9484, 0.6043], ["N", 0.6592, 0.4448, 0.5058], ["N", 0.641, 0.0518, 0.7713], ["N", 0.756, 0.9105, 0.9087], ["N", 0.1241, 0.5045, 0.8249], ["Si", 0.1949, 0.8694, 0.5135], ["N", 0.1868, 0.0712, 0.5674], ["N", 0.0765, 0.5855, 0.6906], ["N", 0.1615, 0.7449, 0.799], ["N", 0.3913, 0.0784, 0.6152], ["Si", 0.0401, 0.4103, 0.9095], ["Si", 0.4803, 0.4452, 0.6116], ["N", 0.0086, 0.555, 0.9085], ["N", 0.4337, 0.4838, 0.8037], ["Si", 0.2644, 0.1095, 0.5239], ["Si", 0.2575, 0.3359, 0.6176], ["N", 0.8847, 0.0843, 0.5085], ["Si", 0.9909, 0.4328, 0.8256], ["N", 0.455, 0.7067, 0.6666], ["N", 0.4496, 0.6739, 0.8576], ["Si", 0.1254, 0.71, 0.6697], ["Si", 0.1794, 0.4005, 0.7889], ["N", 0.974, 0.9427, 0.5867], ["N", 0.2513, 0.2942, 0.8098], ["Si", 0.5149, 0.5959, 0.8214], ["N", 0.534, 0.8933, 0.9501], ["N", 0.4894, 0.6271, 0.5233], ["Si", 0.9045, 0.2423, 0.8988], ["Si", 0.8136, 0.3655, 0.9533], ["Si", 0.5223, 0.6545, 0.5739], ["N", 0.2077, 0.226, 0.4975], ["Si", 0.5349, 0.1311, 0.529], ["Al", 0.1626, 0.4499, 0.6938], ["Si", 0.6571, 0.3602, 0.552], ["N", 0.3731, 0.4116, 0.9807], ["Al", 0.7214, 0.9571, 0.649], ["Si", 0.1297, 0.6318, 0.9282], ["N", 0.2461, 0.458, 0.7457], ["N", 0.4143, 0.4138, 0.4901], ["Si", 0.485, 0.8502, 0.6838], ["Si", 0.1184, 0.9523, 0.5898], ["N", 0.262, 0.9221, 0.9589], ["N", 0.2363, 0.7002, 0.6331], ["N", 0.7668, 0.2864, 0.9136], ["Si", 0.5156, 0.4841, 0.5177], ["N", 0.8077, 0.8295, 0.6447], ["N", 0.5895, 0.5006, 0.6428], ["Si", 0.4404, 0.7739, 0.7657], ["N", 0.8717, 0.479, 0.45], ["N", 0.7425, 0.8452, 0.7415], ["N", 0.1828, 0.9696, 0.6357], ["N", 0.1688, 0.8092, 0.708], ["Si", 0.8999, 0.9577, 0.7967], ["Si", 0.8606, 0.9908, 0.9342], ["Si", 0.3786, 0.009, 0.8001], ["N", 0.8775, 0.0269, 0.7526], ["N", 0.4634, 0.176, 0.6902], ["N", 0.4013, 0.3304, 0.6276], ["N", 0.1388, 0.9595, 0.894], ["Si", 0.9224, 0.6314, 0.8696], ["Si", 0.0427, 0.8188, 0.818], ["N", 0.2613, 0.0463, 0.8259], ["N", 0.6588, 0.6659, 0.6995], ["N", 0.9177, 0.2315, 0.5799], ["N", 0.1066, 0.6074, 0.5665], ["N", 0.651, 0.2139, 0.5475], ["N", 0.2735, 0.7506, 0.4989], ["N", 0.8855, 0.5299, 0.8333], ["N", 0.1872, 0.4471, 0.6378], ["N", 0.6656, 0.3188, 0.7018], ["Si", 0.1444, 0.7253, 0.5934], ["Si", 0.6196, 0.2602, 0.909], ["N", 0.7516, 0.4184, 0.586], ["N", 0.9203, 0.0962, 0.8997], ["Si", 0.9299, 0.5684, 0.6896], ["N", 0.393, 0.7264, 0.9374], ["Si", 0.7405, 0.8439, 0.8624], ["Si", 0.3735, 0.5209, 0.7562], ["N", 0.8889, 0.6965, 0.7082], ["Si", 0.8893, 0.16, 0.627], ["N", 0.7176, 0.8155, 0.5161], ["N", 0.0955, 0.3071, 0.7043], ["Si", 0.2806, 0.4426, 0.9381], ["Si", 0.9821, 0.3365, 0.7348], ["N", 0.0284, 0.7189, 0.855], ["N", 0.5709, 0.0459, 0.4888], ["N", 0.9802, 0.1129, 0.6686], ["Si", 0.492, 0.4661, 0.9488], ["Si", 0.3863, 0.8724, 0.9358], ["Si", 0.4552, 0.1946, 0.6371], ["N", 0.5292, 0.8301, 0.7314], ["N", 0.2233, 0.6464, 0.8858], ["N", 0.634, 0.5094, 0.8294], ["Si", 0.13, 0.4724, 0.5896], ["N", 0.2296, 0.3783, 0.5675], ["N", 0.7894, 0.7006, 0.8621], ["N", 0.2783, 0.9838, 0.4985], ["Si", 0.0385, 0.0459, 0.8716], ["N", 0.1131, 0.1698, 0.8703], ["N", 0.4203, 0.5732, 0.6001], ["N", 0.1952, 0.5405, 0.9606], ["Si", 0.9572, 0.594, 0.564], ["N", 0.5851, 0.572, 0.9657], ["N", 0.5694, 0.9162, 0.6491], ["N", 0.0558, 0.9019, 0.4979], ["N", 0.9578, 0.3246, 0.9454], ["Si", 0.5298, 0.1467, 0.7788], ["Si", 0.9222, 0.8225, 0.6124], ["Si", 0.4065, 0.7487, 0.521], ["Si", 0.2271, 0.1855, 0.8375], ["N", 0.1765, 0.8395, 0.5644], ["N", 0.7824, 0.0679, 0.6127], ["N", 0.5611, 0.3367, 0.9486], ["N", 0.2123, 0.0806, 0.7048], ["N", 0.5857, 0.1151, 0.9115], ["Si", 0.7704, 0.6998, 0.5477], ["N", 0.3656, 0.938, 0.6919], ["Al", 0.3181, 0.322, 0.5238], ["N", 0.7581, 0.6601, 0.7767], ["Si", 0.809, 0.3373, 0.6947], ["Si", 0.6406, 0.989, 0.9325], ["N", 0.4875, 0.4905, 0.72], ["N", 0.85, 0.5837, 0.5255], ["Si", 0.7378, 0.988, 0.7403], ["Si", 0.545, 0.5918, 0.682], ["N", 0.896, 0.4444, 0.7124], ["N", 0.0308, 0.3649, 0.7818], ["N", 0.1804, 0.3561, 0.9153], ["N", 0.3767, 0.9155, 0.8861], ["Si", 0.8046, 0.4667, 0.4997], ["Si", 0.6427, 0.7345, 0.7478], ["Si", 0.149, 0.6407, 0.8407], ["Si", 0.6029, 0.9249, 0.5189], ["N", 0.5836, 0.0102, 0.5647], ["Si", 0.8851, 0.1106, 0.7105], ["N", 0.7491, 0.0374, 0.9657], ["N", 0.8217, 0.5827, 0.6477], ["N", 0.9785, 0.4614, 0.5878], ["Si", 0.1218, 0.8916, 0.9389], ["Si", 0.1928, 0.2082, 0.9146], ["N", 0.5282, 0.4153, 0.5639], ["N", 0.5481, 0.2942, 0.8632], ["N", 0.0432, 0.7625, 0.6311], ["N", 0.9702, 0.3457, 0.8692], ["Si", 0.3743, 0.6906, 0.6243], ["Al", 0.4723, 0.152, 0.8742], ["Si", 0.7568, 0.5927, 0.8222], ["N", 0.0149, 0.9649, 0.8289], ["N", 0.3982, 0.1782, 0.5321], ["Si", 0.2215, 0.941, 0.685], ["N", 0.3891, 0.8679, 0.7994], ["N", 0.4346, 0.7807, 0.5807], ["N", 0.9806, 0.9342, 0.9573], ["N", 0.9428, 0.8225, 0.7822], ["N", 0.4892, 0.8495, 0.5006], ["Al", 0.6266, 0.1741, 0.6818], ["N", 0.8528, 0.3263, 0.504], ["N", 0.5044, 0.0755, 0.826], ["N", 0.8729, 0.2435, 0.7282], ["N", 0.7807, 0.9541, 0.8264]]}, "definitions": "The barrier for holes is the channel's valence edge less the insulator's, and that for electrons is the insulator's conduction edge less the channel's. By our own rule, the glass's valence edge passes over one filled level for every 20 anions, which in oxides usually puts it 0.2 to 0.7 eV under the highest, and with nitrogen can put it further. Its conduction edge passes over up to as many empty levels that are spread over fewer than ten atoms.", "run_times": ["r²SCAN and HSE06 on the channel's crystal in our DFT code (8 atoms): 91 s on 16 vCPUs (AMD EPYC).", "melt, quench and vibrations of the glass with PET-MAD, 6 runs (131 atoms): 1,105 to 1,220 s each on 4 vCPUs (Intel Xeon).", "r²SCAN relaxation of the glass in our DFT code, 6 runs (131 atoms): 86 to 969 s each on 16 vCPUs (AMD EPYC, Intel Xeon).", "levels of the glass in our DFT code, once with HSE06 and twice with dielectric-dependent PBE0, 6 runs (131 atoms): 149 to 343 s each on 16 vCPUs (AMD EPYC, Intel Xeon).", "melt and quench of the insulator on the channel with PET-MAD, 10 runs (280 atoms): 1,093 to 2,059 s each on 16 vCPUs (AMD EPYC).", "r²SCAN relaxation of the stack in our DFT code, 10 runs (280 atoms): 195 to 522 s each on 16 vCPUs (AMD EPYC, Intel Xeon)."]}